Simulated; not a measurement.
{"formula": "As2Te3", "space_group": "P2_1/m", "property": "vacancy", "of": {"defect": "As vacancy", "site": ["As", "2e", 0.386, 0.25, 0.2093], "charge": 0}, "method": {"name": "r²SCAN+rVV10 supercell, relaxed in a fixed cell", "program": "dft", "known_error": "In 25 pure metals the vacancy's energy was 0.3 eV from the measured one on average and up to 1.1 eV off, and five vacancies other than O's in compounds with a gap were 0.2 to 1.1 eV too low; no alloy or metallic compound was checked, and of magnetic compounds only two oxides, whose O vacancies were 0.3 and 0.9 eV too high."}, "notes": ["It is in a supercell of 80 atoms that repeats every 11.1 Å.", "This functional tends to spread holes that may really be localised, with a distortion and a deep level, and no starting structure was made to localise a single one.", "Only the neutral defect was calculated, though in a crystal with a gap a charged one may cost less.", "An element's sites are numbered in the order in which the structure lists them.", "The values leave out spin–orbit coupling.", "The remaining notes are on the crystal's structure and ground state.", "A real form can lie above another if it is made at high pressure or temperature. DFT can also misrank two forms, as r²SCAN puts rutile above anatase, and hcp Co above bcc.", "With spin–orbit coupling a gap in r²SCAN+rVV10 is usually too narrow, so it needn't be nearer the real one than the gap without."], "caution": "Some of these results are doubtful; see the notes after them.", "structure": {"cell": {"a": 7.008, "b": 16.234, "c": 10.328, "beta": 103.06}, "sites": [["As", "2e", 0.386, 0.25, 0.2093], ["As", "2e", 0.6016, 0.25, 0.8171], ["As", "4f", 0.1007, 0.1293, 0.821], ["As", "4f", 0.1053, 0.6209, 0.8076], ["As", "4f", 0.4005, 0.5091, 0.177], ["Te", "2a", 0, 0, 0], ["Te", "2e", 0.208, 0.25, 0.6577], ["Te", "2e", 0.7707, 0.25, 0.3475], ["Te", "2e", 0.9923, 0.25, 0.9927], ["Te", "4f", 0.2181, 0.0007, 0.6581], ["Te", "4f", 0.2716, 0.1243, 0.3479], ["Te", "4f", 0.2895, 0.6249, 0.342], ["Te", "4f", 0.4941, 0.1256, 0.993]], "relaxed_in": "r²SCAN+rVV10", "starting_structure": "a calculated one from the Materials Project"}, "values": {"formation_energy_with_its_atom_put_in_its_element_eV": 0.48, "the_same_with_no_atom_moved_eV": 1.34, "element_as": "grey As (space group R-3m)", "change_of_net_moment_muB": null}, "ground_state": {"method": "r²SCAN+rVV10", "program": "dft", "energy_above_hull_meV_per_atom": 16, "magnetic_order": "none"}, "notes_on_the_results": {"notes": ["Of the sites that DFT relaxed, the cheapest is As1.", "Relaxing moves the nearest atoms: 6 Te by between 0.10 Å inwards and 0.02 Å outwards.", "It has no moment in this cell, where both spins share an odd number of electrons equally, though a lone vacancy would have at least one unpaired. The crystal's gap in r²SCAN+rVV10 is 0.40 eV, and the vacancy leaves 3.0 holes in the valence band or near it. Its filled levels lie in the valence band or near it, so any electrons that it frees lie that low, which doesn't rule out a deep donor. Electrons or holes crowd the band of so small a cell, and an estimate of that, 0.36 eV, has been taken off the energy. Even so, the vacancy's energy can lie 0.5 eV from a lone one's.", "A learned potential (PET-OMat) gave DFT its first guesses, and found no other low minimum by pushing the atoms around this vacancy. From the undistorted crystal, DFT reached the same energy. Also relaxed: As3, 0.21 eV higher (its largest move is As's 0.45 Å); As4 from its first guess, 0.22 eV higher (its largest move is Te's 0.67 Å and its shortest new contact is Te–Te at 2.97 Å); As5, 0.22 eV higher (its largest move is As's 0.70 Å and its shortest new contact is As–Te at 2.71 Å); As2, 0.15 eV higher; As4 from a pushed guess, 1.00 eV higher.", "The crystal lies above a mixture that has elemental As, so As's chemical potential in it may be above the element's, which would raise the energy by as much.", "The remaining notes are on the crystal's structure and ground state.", "The crystal lies 16 meV per atom above another structure of this formula, a measured one (COD 9017478) in space group C2/m, whose strongest bonds, judged by their lengths, form chains.", "The ground state's band edges weren't searched for again with spin–orbit coupling, so its gap with that may be too wide.", "In r²SCAN+rVV10, a gap as narrow as this crystal's is often half the real one, or less."]}, "run_times": {"this_property": ["The learned potential PET-OMat, relaxations of a supercell with a vacancy (79 atoms, 5 defect positions): 3.9 min on 16 vCPUs (AMD EPYC).", "r²SCAN+rVV10 relaxation in a fixed cell, 12 runs (6 k-points): from 2.7 min (79 atoms, 8 steps) to 6.6 min (79 atoms, 18 steps) on 16 vCPUs (AMD EPYC), summing to 51 min.", "r²SCAN+rVV10 single point, 32 runs: from 57 s (79 atoms, 6 k-points) to 4.3 min (79 atoms, 6 k-points, spin-polarised) on 16 vCPUs, summing to 71 min.", "r²SCAN+rVV10 single point, 2 runs (40 atoms): 34 s (12 k-points) and 3.2 min (40 k-points) on 4 vCPUs.", "Together these used 34 vCPU-hours.", "Its runs, timed or not, include those on the perfect crystal, but not any shared ones behind its element's energy."]}}